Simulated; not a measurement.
{"material": "amorphous SiO₂/largely crystalline HfO₂ with an oxide layer of 75% Y and 25% Tl", "family": "dipole layers between amorphous silica and largely crystalline hafnia", "design": {"dopant": "Tl", "codopant": "Y", "share": 75}, "added_cations_1e14_per_cm2": {"Tl": 1.81, "Y": 5.44}, "method": "Learned potentials made this structure. NEP89 quenched the two films, and PET-MAD relaxed them, and then, with every mass set to 25 u, melted the middle of the stack at 5000 K, held it at 3200 K for 4.5 ps, cooled it to 1400 K in 9 ps and then to 100 K, and relaxed it. r²SCAN at 500 eV (PAW, Γ point, dipole correction) then relaxed it for up to 12 steps, towards 0.12 eV/Å. Atoms tagged 0 stayed where the potentials put them, and those tagged 2 moved as one body. The undoped stacks' and crystalline oxides' values were calculated beforehand in the DFT code, with the same PAW files. A threshold shift is the vacuum step of a blank, which is the same stack with a layer of HfO₂, less this stack's.", "check_against_measurements": "This method missed its check: for six elements, differences between mean shifts were 0.32 V off, where 0.25 was allowed and predicting no change gives 0.44. That supports a large change's direction, and not its size. The other quantities are unchecked. No measured shift was compared for Tl. Measured with Y alone, in other stacks: −0.14 V for 0.1 nm of its oxide, and −0.22 V for 0.7 nm (Zheng et al., IEEE Transactions on Electron Devices, 2022).", "limits": "There is no silicon channel, gate metal or fixed charge, and the layer was put at the interface by hand. The potentials have no explicit long-range electrostatics. PET-MAD's energies favour large dipoles more than r²SCAN's do, so it probably exaggerates differences between layers. The slab's free faces can set its gap. The melt's height is fixed by an assumed volume for each oxide, which the added thickness mostly repeats.", "note": "This is one small glass. Its step scatters from glass to glass by 0.6 to 1.2 V, depending on the layer, so only the mean of many is a prediction. A state's shares are as the DFT code divides it among the atoms, and another division would give other shares.", "zero_of_the_shifts": "The blank only adds HfO₂ to HfO₂, which should shift nothing, yet its vacuum step lies 0.26 ± 0.05 V from that of the stack with no layer, for an unknown cause. So the zero of these shifts is unsure by about that much, and those from the blank were mostly more negative than the measured ones.", "threshold_shift_of_all_cells_V": {"mean": -0.614, "standard_error": 0.071, "cells": 126, "mean_from_the_stack_with_no_layer": -0.345}, "r2SCAN": {"vacuum_step_hafnia_less_silica_eV": -0.994, "slab_gap_eV": 3.248, "highest_filled_state_shares": {"O": 0.79, "Si": 0.0, "Hf": 0.04, "Y": 0.01, "Tl": 0.16}, "lowest_empty_state_shares": {"O": 0.41, "Si": 0.0, "Hf": 0.59, "Y": 0.0, "Tl": 0.0}, "threshold_shift_V": -0.681, "largest_force_left_eV_per_angstrom": 0.097, "dopants": {"Tl": {"effective_coordination_number": 3.78, "oxygen_bond_angstrom": 2.644, "share_of_its_oxygens_on_Si": 0.5, "share_of_its_oxygens_on_Hf": 0.7}, "Y": {"effective_coordination_number": 5.11, "oxygen_bond_angstrom": 2.253, "share_of_its_oxygens_on_Si": 0.46, "share_of_its_oxygens_on_Hf": 0.62}}, "Si_O_Si_bridges": 44, "oxygens_on_one_Si": 9, "O_O_bonds": 0}, "structure_from_the_learned_potentials": {"cell_angstrom": [10.5, 10.5, 30.0], "elements": "O O O Si O O O Si Si Si O O O O Si O O O O O O O O O O Si Si O O O Si Si O Si O O Si O O O Si Si Si O Si O O Si O O O O O O O O Si O Si O O Si Si O Si O Si Si O Si O O O Hf O O Hf O O Hf O O O Hf O O Hf Hf Hf O O Hf Hf O O O Hf Hf O O O O O O O Hf O Hf Hf Hf O O O O O O O Hf O O Hf O O Hf O Hf O O O Hf Hf O Hf O O O O O O O O Hf Hf O O Y Y O Y O O Y Tl Tl O Y O Y O O O O", "tags": "100111011010110110000010100110101110001000001010011100100010110000110111221221111112122221112211212222122111121212221111221121111111212112222121111111111111111111", "positions_angstrom": [[8.291, 10.237, 12.657], [8.244, 7.063, 5.459], [1.873, 1.411, 7.278], [7.219, 1.66, 16.061], [2.449, 5.218, 12.586], [2.362, 6.018, 10.4], [1.326, 9.439, 7.547], [7.161, 6.463, 11.087], [10.256, 2.964, 9.78], [7.905, 9.722, 8.754], [7.662, 2.327, 11.991], [9.821, 8.393, 6.737], [8.22, 7.606, 11.657], [6.606, 0.29, 16.609], [4.308, 3.884, 6.667], [1.454, 0.504, 12.225], [5.921, 3.312, 10.348], [9.495, 9.501, 9.084], [7.973, 9.884, 5.543], [5.726, 4.216, 5.944], [7.394, 2.097, 5.811], [3.8, 10.243, 7.772], [9.813, 1.806, 13.447], [7.485, 3.846, 7.86], [7.501, 6.061, 9.539], [7.238, 3.66, 6.247], [0.405, 1.994, 7.027], [1.122, 3.776, 10.027], [7.383, 5.035, 11.893], [1.698, 5.361, 8.014], [2.917, 5.039, 14.152], [2.68, 9.256, 8.395], [3.556, 3.754, 10.879], [1.401, 9.537, 11.436], [10.108, 1.82, 10.907], [7.784, 0.582, 7.873], [1.443, 4.853, 6.483], [3.001, 4.612, 5.973], [5.656, 3.607, 13.114], [8.394, 4.509, 5.469], [8.338, 4.94, 8.718], [3.43, 1.327, 7.667], [1.965, 6.646, 8.953], [0.536, 7.417, 9.01], [8.638, 9.168, 11.451], [4.382, 4.26, 8.271], [9.128, 4.097, 9.832], [0.031, 8.687, 8.14], [7.431, 8.528, 7.715], [2.173, 9.639, 9.948], [2.281, 8.536, 12.297], [0.478, 5.786, 17.062], [0.649, 3.451, 6.39], [0.347, 5.81, 5.68], [7.495, 9.702, 10.316], [4.195, 2.248, 6.58], [9.213, 5.822, 5.995], [9.158, 5.789, 7.622], [6.616, 3.583, 11.824], [9.852, 1.128, 6.147], [4.074, 6.196, 14.138], [0.503, 1.798, 12.246], [8.248, 0.815, 6.319], [3.086, 7.684, 8.334], [8.273, 8.459, 6.3], [10.147, 2.132, 8.423], [2.085, 4.305, 11.238], [4.458, 3.317, 9.622], [3.798, 1.894, 9.14], [8.218, 1.287, 13.094], [10.288, 9.195, 11.417], [5.669, 6.988, 11.265], [9.143, 1.06, 22.266], [5.22, 9.897, 22.966], [9.129, 4.553, 18.443], [3.946, 2.754, 24.164], [5.419, 6.217, 22.654], [9.226, 9.752, 20.422], [9.855, 5.741, 20.627], [2.343, 4.093, 20.634], [1.565, 4.352, 18.826], [1.931, 6.237, 20.795], [1.385, 0.933, 18.652], [2.839, 7.78, 23.91], [9.596, 7.751, 18.639], [1.051, 4.43, 22.471], [5.313, 2.684, 22.624], [7.773, 1.017, 23.802], [0.382, 6.426, 22.454], [6.827, 9.326, 21.319], [3.643, 3.848, 14.988], [7.646, 0.517, 19.932], [2.599, 4.433, 23.773], [3.4, 9.735, 24.359], [8.906, 3.834, 22.002], [7.271, 6.67, 21.651], [10.481, 2.628, 22.731], [2.478, 0.822, 20.337], [6.018, 8.166, 23.455], [6.868, 6.005, 24.151], [3.805, 4.337, 22.128], [6.334, 4.403, 22.247], [6.148, 4.201, 19.253], [8.733, 9.538, 23.764], [1.145, 8.375, 23.001], [0.527, 6.234, 19.026], [5.824, 1.149, 19.004], [5.311, 9.896, 17.98], [8.073, 4.537, 20.165], [7.994, 7.639, 23.325], [8.695, 2.289, 16.368], [9.142, 2.687, 24.283], [3.829, 10.155, 16.702], [1.468, 2.763, 24.336], [1.57, 6.189, 24.215], [1.123, 0.771, 22.795], [3.866, 9.905, 19.84], [7.995, 8.005, 20.224], [9.126, 0.472, 18.417], [4.72, 6.383, 20.416], [10.23, 9.867, 22.202], [3.873, 7.807, 22.252], [1.229, 9.768, 20.63], [4.965, 2.878, 18.292], [6.157, 0.074, 24.541], [5.481, 6.096, 18.483], [9.479, 7.902, 21.884], [1.172, 2.475, 20.908], [7.424, 6.383, 19.098], [3.361, 7.886, 20.09], [2.224, 4.242, 16.831], [8.235, 2.489, 19.864], [7.905, 4.331, 23.649], [7.069, 9.226, 18.835], [6.436, 0.956, 22.237], [4.546, 7.914, 18.357], [8.286, 4.958, 15.212], [6.667, 2.77, 24.132], [9.298, 6.063, 23.661], [3.823, 0.958, 22.288], [4.024, 6.045, 24.173], [0.14, 9.589, 18.696], [2.698, 1.154, 23.934], [4.078, 4.868, 17.66], [1.749, 7.87, 18.825], [2.07, 0.802, 16.557], [3.712, 7.003, 12.039], [6.374, 6.242, 16.65], [9.949, 3.704, 14.964], [0.82, 2.801, 16.425], [7.309, 1.483, 14.401], [8.555, 6.184, 17.066], [2.351, 7.866, 16.211], [4.38, 1.673, 13.871], [1.345, 3.156, 12.426], [9.914, 2.449, 18.267], [1.502, 5.027, 14.944], [5.944, 4.778, 15.091], [3.274, 2.498, 17.282], [0.685, 9.648, 16.79], [6.109, 2.87, 16.416], [3.679, 2.659, 20.005]]}, "structure_after_r2SCAN": {"cell_angstrom": [10.5, 10.5, 30.0], "elements": "O O O Si O O O Si Si Si O O O O Si O O O O O O O O O O Si Si O O O Si Si O Si O O Si O O O Si Si Si O Si O O Si O O O O O O O O Si O Si O O Si Si O Si O Si Si O Si O O O Hf O O Hf O O Hf O O O Hf O O Hf Hf Hf O O Hf Hf O O O Hf Hf O O O O O O O Hf O Hf Hf Hf O O O O O O O Hf O O Hf O O Hf O Hf O O O Hf Hf O Hf O O O O O O O O Hf Hf O O Y Y O Y O O Y Tl Tl O Y O Y O O O O", "tags": "100111011010110110000010100110101110001000001010011100100010110000110111221221111112122221112211212222122111121212221111221121111111212112222121111111111111111111", "positions_angstrom": [[8.279, 10.218, 12.651], [8.244, 7.063, 5.459], [1.873, 1.411, 7.278], [7.14, 1.577, 16.077], [2.409, 5.204, 12.593], [2.35, 6.015, 10.4], [1.326, 9.439, 7.547], [7.152, 6.433, 11.089], [10.251, 2.962, 9.781], [7.905, 9.722, 8.754], [7.618, 2.297, 12.004], [9.821, 8.393, 6.737], [8.208, 7.584, 11.651], [6.532, 0.2, 16.619], [4.308, 3.884, 6.667], [1.411, 0.499, 12.222], [5.912, 3.306, 10.346], [9.495, 9.501, 9.084], [7.973, 9.884, 5.543], [5.726, 4.216, 5.944], [7.394, 2.097, 5.811], [3.8, 10.243, 7.772], [9.773, 1.803, 13.448], [7.485, 3.846, 7.86], [7.489, 6.053, 9.534], [7.238, 3.66, 6.247], [0.405, 1.994, 7.027], [1.126, 3.758, 10.013], [7.392, 5.003, 11.877], [1.698, 5.361, 8.014], [2.854, 4.999, 14.166], [2.68, 9.256, 8.395], [3.545, 3.76, 10.876], [1.388, 9.535, 11.432], [10.071, 1.822, 10.904], [7.784, 0.582, 7.873], [1.443, 4.853, 6.483], [3.001, 4.612, 5.973], [5.618, 3.6, 13.105], [8.394, 4.509, 5.469], [8.338, 4.94, 8.718], [3.43, 1.327, 7.667], [1.965, 6.646, 8.953], [0.536, 7.417, 9.01], [8.631, 9.147, 11.449], [4.382, 4.26, 8.271], [9.138, 4.108, 9.826], [0.031, 8.687, 8.14], [7.431, 8.528, 7.715], [2.154, 9.656, 9.94], [2.284, 8.541, 12.285], [0.334, 5.662, 17.055], [0.649, 3.451, 6.39], [0.347, 5.81, 5.68], [7.487, 9.681, 10.309], [4.195, 2.248, 6.58], [9.213, 5.822, 5.995], [9.158, 5.789, 7.622], [6.594, 3.57, 11.832], [9.852, 1.128, 6.147], [4.012, 6.158, 14.161], [0.46, 1.794, 12.245], [8.248, 0.815, 6.319], [3.086, 7.684, 8.334], [8.273, 8.459, 6.3], [10.147, 2.132, 8.423], [2.068, 4.295, 11.238], [4.451, 3.319, 9.626], [3.798, 1.894, 9.14], [8.183, 1.263, 13.106], [10.28, 9.168, 11.414], [5.655, 6.94, 11.287], [9.011, 0.954, 22.29], [5.088, 9.79, 22.991], [9.028, 4.471, 18.471], [3.814, 2.648, 24.188], [5.287, 6.111, 22.678], [9.138, 9.642, 20.43], [9.718, 5.653, 20.644], [2.232, 3.996, 20.65], [1.462, 4.246, 18.832], [1.788, 6.128, 20.821], [1.297, 0.828, 18.676], [2.707, 7.673, 23.934], [9.487, 7.648, 18.654], [0.919, 4.324, 22.495], [5.181, 2.578, 22.648], [7.641, 0.911, 23.826], [0.25, 6.32, 22.478], [6.752, 9.21, 21.358], [3.587, 3.794, 14.979], [7.566, 0.414, 19.946], [2.467, 4.326, 23.797], [3.268, 9.628, 24.383], [8.78, 3.731, 22.027], [7.142, 6.559, 21.673], [10.349, 2.522, 22.755], [2.373, 0.719, 20.372], [5.887, 8.059, 23.48], [6.736, 5.898, 24.175], [3.674, 4.231, 22.152], [6.202, 4.296, 22.271], [6.036, 4.095, 19.27], [8.601, 9.432, 23.788], [1.013, 8.268, 23.025], [0.393, 6.112, 19.029], [5.723, 1.051, 19.022], [5.222, 9.794, 18.014], [7.954, 4.434, 20.182], [7.862, 7.532, 23.349], [8.608, 2.215, 16.398], [9.01, 2.581, 24.308], [3.73, 10.058, 16.745], [1.336, 2.656, 24.36], [1.438, 6.082, 24.239], [0.991, 0.665, 22.82], [3.77, 9.804, 19.888], [7.895, 7.893, 20.258], [9.043, 0.387, 18.445], [4.557, 6.248, 20.433], [10.099, 9.761, 22.226], [3.741, 7.701, 22.276], [1.137, 9.653, 20.66], [4.862, 2.768, 18.305], [6.025, -0.032, 24.566], [5.361, 5.99, 18.518], [9.352, 7.803, 21.916], [1.072, 2.371, 20.94], [7.301, 6.286, 19.119], [3.23, 7.786, 20.12], [2.142, 4.15, 16.839], [8.133, 2.394, 19.877], [7.773, 4.224, 23.673], [6.974, 9.136, 18.86], [6.304, 0.849, 22.261], [4.443, 7.82, 18.405], [8.173, 4.886, 15.241], [6.535, 2.663, 24.156], [9.166, 5.957, 23.685], [3.691, 0.851, 22.312], [3.892, 5.939, 24.197], [0.052, 9.487, 18.716], [2.567, 1.047, 23.959], [3.971, 4.764, 17.678], [1.641, 7.742, 18.831], [1.973, 0.701, 16.572], [3.698, 6.986, 12.075], [6.252, 6.161, 16.683], [9.866, 3.682, 15.03], [0.735, 2.711, 16.438], [7.256, 1.424, 14.408], [8.429, 6.123, 17.09], [2.327, 7.784, 16.276], [4.344, 1.639, 13.847], [1.323, 3.139, 12.405], [9.832, 2.361, 18.289], [1.432, 4.941, 14.944], [5.853, 4.709, 15.124], [3.183, 2.4, 17.271], [0.604, 9.55, 16.822], [6.015, 2.771, 16.422], [3.569, 2.554, 20.009]]}, "run_times": ["melt and quench of 2 cells with the learned potential PET-MAD, 64 runs (162 atoms): 1,993 to 5,493 s each on 4 vCPUs (AMD EPYC, Intel Xeon).", "r²SCAN relaxation, 126 runs (162 atoms): 98 to 1,571 s each on 16 vCPUs (AMD EPYC, Intel Xeon).", "HSE06 single point, 3 runs (162 atoms): 834 to 1,563 s each on 16 vCPUs (Intel Xeon)."]}